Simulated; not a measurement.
{"formula": "AgAlSe2", "space_group": "P4_2/m", "property": "quasiparticle band gap", "method": {"name": "G₀W₀ from r²SCAN with the DFT code's correction for the incomplete basis, without phonons or spin–orbit coupling, but for the values that name the coupling", "program": "The DFT code, with the basis correction from", "known_error": "In our tests on 29 compounds of Ag, G₀W₀ from r²SCAN with the basis correction and the self-energy's diagonal alone missed 16 measured band gaps by 0.2 eV on average (by 7% in the median) and by 0.4 at worst, and was too wide in 4 and too narrow in 12. It lay from 0.27 eV below to 0.70 eV above the 13 measured optical gaps, which excitons can lower, and differed from them by 9% in the median. Spin–orbit coupling was included in those tests."}, "notes": ["For the gap with spin–orbit coupling, each band edge is moved as the coupling moves it in r²SCAN.", "Excitons absorb light below this gap: by some tens of meV in a covalent semiconductor, by up to several tenths of an eV in an oxide, and by 1 to 4 eV where molecular ions or separate groups, such as NO₂⁻ or VO₄³⁻, hold them."], "values": {"band_gap_eV": 3.94, "gap_type": "indirect", "valence_top_at": "R", "conduction_bottom_at": "Γ", "least_direct_gap_eV": 4.45, "least_direct_gap_at": "Γ", "numerical_error_eV": 0.25, "quasiparticle_weight_at_valence_top": 0.78, "quasiparticle_weight_at_conduction_bottom": 0.81, "gap_between_the_same_states_in_r²SCAN_eV": 2.73, "gap_between_the_same_states_with_bare_exchange_eV": 9.0, "band_gap_with_spin_orbit_eV": 3.93, "least_direct_gap_with_spin_orbit_eV": 4.44}, "measured": ["Measured on AgAlSe2 (chalcopyrite, I-42d): band gap 2.55 eV.", "Measured on AgAlSe2 (I-42d): band gap 2.55 eV.", "Measured on AgAlSe2 (I-42d): band gap 2.7 eV (powder, diffuse reflectance)."], "structure": {"cell": {"a": 6.095, "c": 6.073}, "sites": [["Ag", "2c", 0, 0.5, 0], ["Al", "2e", 0, 0, 0.25], ["Se", "4j", 0.2521, 0.177, 0]], "relaxed_in": "r²SCAN+rVV10", "starting_structure": "a calculated one from the Open Quantum Materials Database"}, "ground_state": {"method": "r²SCAN+rVV10", "program": "dft", "energy_above_hull_meV_per_atom": 97, "band_gap_eV": 2.68, "magnetic_order": "none"}, "notes_on_the_results": {"notes": ["G₀W₀ starts from r²SCAN without rVV10, whose gap on this structure is 2.73 eV.", "On 32 k-points, with the screening and the empty bands cut off at 100 eV, G₀W₀'s gap is an unconverged 3.78 eV between the final edge states. Extrapolating the mesh, from 16 and 32 points, changes that by 0.00 eV. The DFT code's own correction for the incomplete basis, taken from two further runs on that finer mesh, one without it and one with it and with the program's own choice of bands and screening cutoff, changes it by +0.15 eV. The numerical error is about ±0.25 eV, mostly from the basis. The basis's share of that error isn't measured for this crystal, but is taken as 40% of the correction, and at least 0.25 eV.", "The compact d levels of Ag converge very slowly with the basis in GW, so where they form a band edge, the gap rests on the DFT code's correction for that basis, and may be off by a few tenths of an eV.", "Spin–orbit coupling changes r²SCAN's gap by under 0.02 eV.", "As is usual, this G₀W₀ takes only the self-energy's diagonal, and linearises the quasiparticle equation. The weights Z are from the runs without the basis correction.", "The DFT code gives the quasiparticle levels and their correction for the basis, and our own scripts extrapolate them in k-points and interpolate them onto a denser mesh of k-points.", "The remaining notes are on the crystal's structure and ground state.", "The crystal lies 97 meV per atom above another structure of this formula, a measured one (COD 1509160) in space group I-42d."]}, "run_times": {"this_property": ["G₀W₀@r²SCAN quasiparticle energies with their ground state (8 atoms, 16 k-points, 566 bands, 100 eV screening cutoff): 26 s on 4 vCPUs (AMD EPYC).", "G₀W₀@r²SCAN quasiparticle energies with their ground state (8 atoms, 32 k-points, 566 bands, 100 eV screening cutoff): 13 s on 16 vCPUs (AMD EPYC).", "r²SCAN+rVV10 single point with band energies (8 atoms, 48 k-points, bands at 5 k-points): 7 s on 4 vCPUs (AMD EPYC).", "G₀W₀@r²SCAN quasiparticle energies without the basis correction, with their ground state (8 atoms, 32 k-points, 566 bands, 100 eV screening cutoff): 1.7 min on 4 vCPUs (Intel Xeon).", "G₀W₀@r²SCAN quasiparticle energies with the basis correction, with their ground state (8 atoms, 32 k-points, 354 bands, 101 eV screening cutoff): 1.7 min on 4 vCPUs (Intel Xeon).", "r²SCAN single point, 2 runs (8 atoms): 4 s (48 k-points) and 7 s (180 k-points) on 4 vCPUs (AMD EPYC).", "r²SCAN single point with band energies, 3 runs (8 atoms, 48 k-points): from 7 s (bands at 6 k-points) to 11 s (bands at 62 k-points) on 4 vCPUs (AMD EPYC), summing to 26 s.", "r²SCAN+SOC single point with band energies (8 atoms, 48 k-points, with a search for the band edges over many further k-points): 12 s on 16 vCPUs (AMD EPYC).", "Together these used 25 vCPU-minutes."]}}